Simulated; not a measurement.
{"formula": "MnCr2GeTe6", "space_group": "R3", "property": "plasma frequency and Fermi velocity", "method": {"name": "r²SCAN+rVV10", "program": "The DFT code and BoltzTraP2 26.3.1", "known_error": "In our tests on 28 metals, its plasma frequencies missed the measured ones by 13% in the median and were mostly too high, most of all in the magnets Fe and FeSn, at 1.7 and 2.6 times the measured."}, "notes": ["BoltzTraP2 interpolated the bands from 371 irreducible k-points. The sums over the Fermi surface are at 300 K, without spin–orbit coupling. The plasma frequency is Drude's, unscreened. All electrons are taken to have one mean free path λ, which isn't calculated. Correlations that make electrons heavier are left out.", "These are the figures of the magnetic order that is given, and can change much with that order.", "The remaining notes are on the crystal's structure and ground state.", "r²SCAN+rVV10 can give a metal moments that are too large, or that the real one lacks, and can choose the wrong order."], "structure": {"cell": {"a": 6.987, "c": 18.634}, "sites": [["Mn", "3a", 0, 0, 0], ["Cr", "3a", 0, 0, 0.193], ["Cr", "3a", 0, 0, 0.6894], ["Ge", "3a", 0, 0, 0.4951], ["Te", "9b", 0.0199, 0.6707, 0.2645], ["Te", "9b", 0.0374, 0.3549, 0.7619]], "relaxed_in": "r²SCAN+rVV10", "starting_structure": "a calculated one from the Alexandria database"}, "values": {"plasma_frequency_eV": 1.82, "rms_fermi_velocity_1e5_m_per_s": 3.4, "resistivity_times_mean_free_path_1e-16_ohm_m2": 52.9, "lowest_plasma_frequency_eV": 1.72, "highest_plasma_frequency_eV": 2.0, "resistivity_times_mean_free_path_along_best_axis_1e-16_ohm_m2": 44.1, "resistivity_times_mean_free_path_along_worst_axis_1e-16_ohm_m2": 58.8, "spin_polarisation_of_current_percent": 41}, "ground_state": {"method": "r²SCAN+rVV10", "program": "dft", "energy_above_hull_meV_per_atom": 92, "magnetic_order": "ferromagnetic"}, "notes_on_the_results": {"notes": ["The plasma frequency is 1.72 eV in the ab plane and 2.00 along c, with a root mean square of 1.82.", "The resistivity times λ is 58.8 × 10⁻¹⁶ Ω m² in the ab plane and 44.1 along c, with a harmonic mean of 52.9.", "The mean plasma frequency is 1.53 eV for the majority spin and 0.99 eV for the minority spin, which add in squares. In these sums the two spins have 0.23 and 0.05 states per eV and atom, with root-mean-square velocities of 3.16 and 4.34 × 10⁵ m/s. With one relaxation time, the current's spin polarisation is 41%, in favour of the majority spin."]}, "run_times": {"this_property": ["r²SCAN+rVV10 single point with band energies, 5 runs (10 atoms, 7×7×7 k-mesh, spin-polarised): from 22 s (bands at 56 k-points) to 2.0 min (bands at 371 k-points) on 16 vCPUs, summing to 6.0 min.", "BoltzTraP2, band interpolation and Boltzmann transport, 3 runs (10 atoms, 10 bands): from 3 s (371 irreducible k-points) to 5 s (138 irreducible k-points) on 4 vCPUs, summing to 12 s.", "Together these used 96 vCPU-minutes."]}}